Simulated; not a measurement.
{"formula": "Y3Al5O12", "space_group": "Ia-3d", "property": "the optical frequencies, with the atoms that move in each", "method": {"name": "lattice dynamics at Γ, starting from the crystal as relaxed in PBEsol", "program": "our DFT code", "run_in": "PBEsol", "as_run": ["Our DFT code calculated the vibrations at Γ by perturbation theory in PBEsol, for the relaxed crystal."], "in_general": "The harmonic frequencies at the zone centre of the primitive cell are calculated in the ground state's own method and magnetic order, for a metal or an insulator. They leave out the longitudinal shift, anharmonicity and the rest of the zone, so they can't show that a crystal is stable. Against 15 or more crystals' measurements, r²SCAN's and HSE06's highest frequency was typically 2 or 3% off, more if soft. Our DFT code gives the force constants, or VASP the forces on displaced atoms, from which our own scripts take them. The scripts impose the crystal's symmetry and the acoustic sum rule, and find the modes."}, "notes": ["Our DFT code calculated the vibrations at Γ by perturbation theory in PBEsol, for the relaxed crystal."], "values": {"lowest_optical_vibration_at_Γ_in_cm⁻¹": 117, "highest_vibration_at_Γ_without_the_longitudinal_shift_in_cm⁻¹": 847}, "structure": {"cell": {"a": 11.992}, "sites": [["Y", "24c", 0.125, 0, 0.25], ["Al", "16a", 0, 0, 0], ["Al", "24d", 0.375, 0, 0.25], ["O", "96h", 0.0301, 0.0513, 0.649]], "relaxed_in": "PBEsol", "starting_structure": "a measured one from the Crystallography Open Database"}, "notes_on_the_results": {"notes": ["Optical vibrations at Γ in cm⁻¹, each with the element that has the largest share of its kinetic energy: 117 (×3, 82% Y), 129 (×3, 88% Y), 137 (×3, 93% Y), 138 (×3, 92% Y), 143 (×3, 92% Y), 156 (×3, 57% Y), 156 (×2, 68% Y), 163 (49% Y), 170 (×3, 38% Y), 170 (76% Y), 181 (×3, 70% Y), 208 (×3, 72% Y), 211 (×3, 38% Al), 212 (×2, 62% Y), 214 (×3, 45% Y), 214 (×3, 45% Al), 233 (×3, 47% O), 251 (×2, 39% Al), 251 (×3, 61% O), 254 (×3, 40% O), 255 (60% O), 267 (×3, 65% Al), 274 (×3, 48% O), 282 (×3, 61% O), 284 (×3, 81% O), 294 (×3, 91% O), 299 (×3, 74% O), 306 (×2, 100% O), 308 (57% O), 317 (×3, 46% Al), 320 (×3, 56% O), 321 (86% O), 328 (×2, 75% O), 329 (×2, 54% Al), 345 (×3, 67% O), 353 (×3, 84% O), 353 (×2, 88% O), 357 (100% O), 358 (×3, 69% O), 359 (×3, 54% O), 367 (×3, 76% O), 371 (×3, 93% O), 373 (×3, 81% O), 376 (86% O), 377 (×3, 59% O), 386 (×2, 82% O), 388 (54% Al), 396 (×3, 93% O), 398 (×3, 81% O), 413 (62% O), 423 (×3, 70% O), 425 (×3, 68% O), 425 (×3, 54% O), 428 (×2, 74% O), 429 (69% O), 430 (×2, 55% Al), 433 (×3, 92% O), 443 (×3, 60% Al), 453 (×3, 92% O), 457 (×3, 56% O), 461 (82% Al), 464 (×3, 66% Al), 495 (×3, 91% O), 498 (69% O), 502 (×3, 57% Al), 504 (×2, 87% O), 509 (×2, 80% O), 513 (×2, 83% O), 518 (×3, 92% O), 523 (×3, 96% O), 540 (100% O), 548 (×3, 59% O), 549 (×3, 69% O), 563 (×3, 71% O), 575 (×3, 83% O), 591 (×2, 75% O), 632 (70% O), 672 (×3, 66% O), 684 (×3, 65% O), 684 (×3, 66% O), 688 (×3, 73% O), 695 (×2, 100% O), 710 (×3, 92% O), 711 (×3, 60% O), 713 (×3, 66% O), 736 (×3, 70% O), 737 (×2, 82% O), 741 (98% O), 745 (×2, 60% O), 747 (×2, 54% O), 763 (100% O), 766 (×3, 82% O), 775 (×3, 65% O), 775 (×3, 78% O), 829 (68% O), 840 (×3, 67% O), 847 (59% O). In a polar crystal these are the transverse frequencies.", "Each element's frequency in cm⁻¹, if one of its atoms moved in every primitive cell, all in step, with the other atoms held, as a root mean square over sites and directions: Y 212, Al 481 and O 503. The root mean square of all the frequencies at Γ, with the three acoustic ones as zero, is 466 cm⁻¹."]}, "run_times": {"this_calculation": ["Our DFT code, PBEsol DFPT Γ-point phonons with their ground state (80 atoms, 3×3×3 k-mesh): 5.6 min on 16 vCPUs (Intel Xeon)."]}}